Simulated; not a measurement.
{"formula": "Ca4GeP4", "space_group": "P4_2/nmc", "property": "dielectric response", "method": {"name": "r²SCAN perturbation theory, at 0 K", "program": "dft", "known_error": "In our tests against measurements, in r²SCAN, electronic permittivities of main-group and closed-shell compounds were typically 4% too high (65 crystals), and static ones under 20 were 4% off (85, mostly measured at room temperature)."}, "notes": ["In our tests on crystals that have gaps under 1.5 eV and no Pb or Bi, the electronic permittivity was up to 40% off.", "The indices and the reflectance, at normal incidence, hold well below the gap and above the vibrations, and the polarisability is by Clausius and Mossotti's relation. A single permittivity is a mean over directions, and the single index and the reflectance follow from the mean electronic permittivity. The principal indices are listed lowest first, and the birefringence is their spread.", "Tensors have x along a and y in the plane of a and b, and a Born tensor is that of the atom at its site's listed position, with a row for each direction of the field.", "The listed frequencies are harmonic, at Γ and transverse, with each degenerate set given once. Stability away from Γ wasn't calculated."], "caution": "Some of these results are doubtful; see the notes after them.", "structure": {"origin_choice": 2, "cell": {"a": 8.295, "c": 6.191}, "sites": [["Ca", "8g", 0.25, 0.0184, 0.5696], ["Ge", "2a", 0.75, 0.25, 0.75], ["P", "8g", 0.25, 0.517, 0.0369]], "relaxed_in": "r²SCAN", "starting_structure": "a calculated one from the Alexandria database"}, "values": {"static_permittivity": 16.4, "electronic_permittivity": 8.32, "ionic_permittivity": 8.06, "refractive_index": 2.88, "principal_refractive_indices": [2.855, 2.898, 2.898], "birefringence": 0.043, "reflectance_below_the_gap": 0.235, "electronic_polarisability_Å3_per_formula_unit": 36.1, "static_permittivity_tensor": [[15.8, 0, 0], [0, 15.8, 0], [0, 0, 17.5]], "electronic_permittivity_tensor": [[8.4, 0, 0], [0, 8.4, 0], [0, 0, 8.15]], "born_charges_e": [{"site": "Ca", "mean": 2.35, "tensor": [[2.41, 0, 0], [0, 2.26, -0.05], [0, 0.67, 2.37]]}, {"site": "Ge", "mean": 2.46, "tensor": [[2.47, 0, 0], [0, 2.47, 0], [0, 0, 2.44]]}, {"site": "P", "mean": -2.96, "tensor": [[-2.26, 0, 0], [0, -3.64, -0.46], [0, -0.35, -2.99]]}], "infrared_active_frequencies_cm-1": [113, 135, 155, 194, 197, 205, 230, 249, 331, 357], "permittivity_that_each_adds": [0.08, 0.8, 0.03, 0.03, 0.31, 2.91, 2.76, 0.03, 0.97, 0.15], "other_optical_frequencies_cm-1": [98, 104, 106, 126, 135, 135, 147, 148, 152, 167, 171, 177, 186, 197, 201, 206, 206, 208, 220, 220, 230, 242, 248, 249, 331, 334, 344, 353], "highest_polar_longitudinal_frequency_cm-1": 375}, "ground_state": {"method": "r²SCAN", "program": "dft", "energy_above_hull_meV_per_atom": 26, "magnetic_order": "none"}, "notes_on_the_results": {"notes": ["The k-mesh may be coarse for the vibrations. It wasn't refined further, since a small error in their forces would change the static permittivity by under 4%.", "The least direct gap is only 0.42 eV in r²SCAN, whose gaps are usually too narrow, so the electronic permittivity and the figures that grow with it may be too large. In our tests r²SCAN's ε∞ was 7% above measurement in GaAs, but 29% in Cu₂O, whose band edge has d states.", "Of the 8.06 that the ions add to the mean permittivity, 2.91 comes from the vibration at 205 cm⁻¹ (kinetic energy 61% P and 37% Ca), 2.76 from that at 230 cm⁻¹ (55% P and 45% Ca) and 0.97 from that at 331 cm⁻¹ (69% P and 26% Ge). The lowest vibration that adds 0.1 or more is at 135 cm⁻¹ (84% Ca and 14% Ge), and adds 0.80. The polar vibrations' mean frequency, weighted by what each adds and taken over inverse squares, is 207 cm⁻¹.", "The lowest optical vibration's kinetic energy is 77% Ca and 23% P, and the highest one's 68% P and 24% Ge.", "The structure's symmetry forbids piezoelectricity.", "The remaining notes are on the crystal's structure and ground state.", "The crystal lies 26 meV per atom above another structure of this formula, one built by analogy with a form of Ca₄SiP₄, in space group P-43n.", "In r²SCAN, a gap as narrow as this crystal's is often half the real one, or less."]}, "run_times": {"this_property": ["r²SCAN DFPT Γ-point phonons, permittivity and Born charges with their ground state (18 atoms, 96 k-points, further k-points of its own for the field's response): 2.1 min on 16 vCPUs (AMD EPYC)."]}}